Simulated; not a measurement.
{"formula": "CeMgI6", "space_group": "P-31m", "property": "effective masses", "method": {"name": "r²SCAN+rVV10 without spin–orbit coupling or phonons, as the bare bands' conductivity masses, averaged over each edge's carriers at 300 K", "program": "The DFT code and BoltzTraP2 26.3.1"}, "notes": ["A carrier's mass is the harmonic mean over directions.", "The distance to the next band is the least at one k-point, among the states within 0.1 eV of the edge.", "A density-of-states mass gives the effective density of states at 300 K, and can lie under the conductivity mass where a band isn't parabolic.", "Spin–orbit coupling on its heavy atoms can change the masses markedly.", "Values are capped at 50 mₑ. A heavier mass is only rough, and the interpolation's noise can make it far too light.", "Coordinates of k are in the reciprocal axes of the conventional cell.", "The remaining notes are on the crystal's structure and ground state.", "r²SCAN leaves the 4f electron of trivalent Ce at the Fermi level, which can make an insulator a metal. A partly filled 4f shell has several states in r²SCAN, and a calculation can end in one that is up to 0.1 eV per atom above the lowest."], "caution": "Some of these results are doubtful; see the notes after them.", "structure": {"cell": {"a": 7.258, "c": 7.221}, "sites": [["Ce", "1a", 0, 0, 0], ["Mg", "1b", 0, 0, 0.5], ["I", "6k", 0.3257, 0, 0.2602]], "relaxed_in": "r²SCAN+rVV10", "starting_structure": "a calculated one from the Alexandria database"}, "values": {"electron_mass_mₑ": "over 50", "electron_masses_by_direction_mₑ": {"in the ab plane": "over 50", "along c": "over 50"}, "electron_density_of_states_mass_mₑ": 32, "effective_density_of_conduction_states_at_300_K_per_cm3": 4.5e+21, "conduction_bottom_at": "H", "distance_to_the_next_conduction_band_eV": 0.11, "hole_mass_mₑ": 1.3, "hole_masses_by_direction_mₑ": {"in the ab plane": 1.2, "along c": 1.6}, "hole_density_of_states_mass_mₑ": 1.9, "effective_density_of_valence_states_at_300_K_per_cm3": 6.7e+19, "valence_top_at": "near k = (0.67, −0.33, 0.01)", "distance_to_the_next_valence_band_eV": 0.43}, "ground_state": {"method": "r²SCAN+rVV10", "program": "dft", "energy_above_hull_meV_per_atom": 69, "magnetic_order": "none"}, "notes_on_the_results": {"notes": ["The conduction band comes within 0.02 eV of its bottom at a point near k = (0.67, −0.33, 0.01) too.", "Electrons, whose edge lies at H: 570 mₑ in the ab plane and 620 along c, with a harmonic mean of 580. Their band comes within 0.02 eV of that edge at a point near k = (0.67, −0.33, 0.01), where the gap counts as direct. Their density-of-states mass, with all bands and valleys, is 31.6 mₑ. At the edge's own wavevector, the next band lies 0.22 eV higher. Among the states within 0.1 eV of the edge, that vertical distance falls to about 0.11 eV.", "HSE06 puts the conduction bottom at M, so the electrons' masses may differ from these.", "With spin–orbit coupling the conduction bottom is at Γ, so the electrons' masses may differ from these.", "The gap of these bands, 0.69 eV, is well under HSE06's with spin–orbit coupling, 1.41, so their edges may be other states than the real ones, or have other shapes.", "The conduction band may be cerium's 4f, which r²SCAN misplaces.", "The remaining notes are on the crystal's structure and ground state.", "The crystal's relaxation began in space group C2/m with 8 atoms in the primitive cell, and ended within 0.03 Å of the higher symmetry of space group P-31m.", "At its size, the gap in r²SCAN+rVV10 is typically 20 to 40% too narrow, by our tests, and can be under half the real one.", "Its Ce comes out tetravalent, with no moment, which is doubtful in a compound without N, O, F or Cl: in our tests Ce was trivalent in all 30 such compounds that had a gap and a measured structure, though most of their formulas ask for that. So the real crystal, if it exists, may have moments on Ce, and then a narrower gap or none, whatever the method's usual error."], "on_the_method": {"known_error": "We have no test on bands as narrow as its electrons', whose masses depend strongly on the functional, and whose real carriers often hop as small polarons."}}, "run_times": {"this_property": ["r²SCAN+rVV10 single point with band energies, 5 runs (8 atoms, 72 k-points): from 11 s (bands at 55 k-points) to 31 s (bands at 295 k-points) on 16 vCPUs (Intel Xeon), summing to 1.7 min.", "r²SCAN+rVV10 single point with band energies (8 atoms, 72 k-points, bands at 1 k-point): 10 s on 4 vCPUs (Intel Xeon).", "BoltzTraP2, band interpolation and Boltzmann transport (8 atoms, 11 bands, 573 irreducible k-points): 11 s on 4 vCPUs (AMD EPYC).", "Together these used 29 vCPU-minutes."]}}